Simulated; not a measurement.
{"formula": "Na2Tl2MnO6", "space_group": "C2/m", "property": "Bader charges", "method": {"name": "r²SCAN, with Bader's analysis of the density", "program": "our DFT code", "known_error": "In our tests on over 100 crystals, our DFT code's and VASP's mean charges of an element differed by 0.01 e in the median, and by about 0.3 e at most, in perchlorates, where our DFT code's match a calculation with all the electrons."}, "notes": ["A Bader charge is not an oxidation state: in a salt it's usually smaller, and in an alloy it also counts how the atoms share the space.", "Our own script averages the atoms' charges, and gives any maximum of the density on a bond between two like atoms of a non-metal or metalloid to those atoms.", "The values leave out spin–orbit coupling.", "The remaining notes are on the crystal's structure and ground state.", "r²SCAN can choose the wrong magnetic order, or give one to a crystal that really has none."], "caution": "The crystal's structure or ground state is in some doubt; see the notes after the results.", "values": {"mean_charges_e": {"Na": 0.88, "Tl": 1.53, "Mn": 1.98, "O": -1.13}, "mean_basin_volumes_Å3": {"Na": 8.7, "Tl": 16.4, "Mn": 6.8, "O": 15.1}}, "structure": {"cell": {"a": 5.655, "b": 9.542, "c": 5.775, "beta": 107.58}, "sites": [["Na", "4g", 0, 0.1592, 0], ["Tl", "4h", 0, 0.3359, 0.5], ["Mn", "2c", 0, 0, 0.5], ["O", "4i", 0.2184, 0, 0.3035], ["O", "8j", 0.2012, 0.146, 0.6996]], "relaxed_in": "r²SCAN", "starting_structure": "a calculated one from the Alexandria database"}, "ground_state": {"method": "r²SCAN", "program": "our DFT code", "energy_above_hull_meV_per_atom": 76, "magnetic_order": "antiferromagnetic"}, "notes_on_the_results": {"notes": ["The remaining notes are on the crystal's structure and ground state.", "A non-collinear magnetic order, of which none was calculated, is likely to be lower.", "Without a U, the gap in r²SCAN of a compound with moments on an open d shell can be several times too narrow."]}, "run_times": {"this_property": ["Our DFT code, r²SCAN single point with Bader charges (22 atoms, 147 k-points, spin-polarised): 51 s on 16 vCPUs (Intel Xeon)."]}}